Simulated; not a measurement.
{"formula": "La8GaGe2", "space_group": "C2/m", "property": "relaxed structure and formation energy", "method": {"name": "r²SCAN", "program": "dft", "known_error": "On alloys and other crystals with few anions or none in our tests, it missed measured formation enthalpies by 0.05 eV per atom and volumes by 1.5% on average. Its competing phases and elements may have used any of our builds. Put on one zero, their energies agreed within 0.13 meV per atom in nine of ten, but about one magnetic run in fifty ended in another state."}, "notes": ["DFT took every step of the relaxation. No distortion of lower symmetry was looked for, except any that an order of spins or orbitals brings, so the crystal may be unstable against one.", "The hull is built from a list of measured and predicted phases of these elements, in the same method. Most of those were relaxed by a learned potential and then loosely by DFT, which in a few left the potential's cell as it was.", "The states at the Fermi level are averaged over about 0.1 eV.", "A label such as La1 counts that element's sites, in the structure's order.", "The formation energy is relative to double hcp La, α-Ga and diamond Ge.", "Our list of phases has no other structure of this formula, so none was compared."], "caution": "Some of these results are doubtful; see the notes after them.", "structure": {"cell": {"a": 18.684, "b": 4.896, "c": 7.916, "beta": 111}, "sites": [["La", "4i", 0.0852, 0, 0.4566], ["La", "4i", 0.1658, 0, 0.9645], ["La", "4i", 0.2935, 0, 0.6801], ["La", "4i", 0.4866, 0, 0.2351], ["Ga", "2a", 0, 0, 0], ["Ge", "4i", 0.3248, 0, 0.3053]], "relaxed_in": "r²SCAN", "before_relaxation": {"source": "a calculated one from the Alexandria database", "space_group": "C2/m", "cell": {"a": 18.653, "b": 4.98, "c": 7.668, "beta": 110.12}, "sites": [["La", "4i", 0.0899, 0, 0.4629], ["La", "4i", 0.1638, 0, 0.9623], ["La", "4i", 0.293, 0, 0.687], ["La", "4i", 0.4871, 0, 0.235], ["Ga", "2a", 0, 0, 0], ["Ge", "4i", 0.3231, 0, 0.2985]]}}, "values": {"formation_energy_eV_per_atom": -0.474, "energy_above_hull_meV_per_atom": 86, "cohesive_energy_eV_per_atom": 4.3, "band_gap_eV": 0.0, "states_at_fermi_level_per_eV_per_atom": 0.88, "unenhanced_sommerfeld_coefficient_mJ_per_K2_per_mol_of_atoms": 2.07, "density_g_per_cm3": 6.52, "volume_Å3_per_atom": 30.73, "magnetic_order": "ferromagnetic", "kind_of_order_is_decided_in_this_method": true, "net_moment_μB_per_formula_unit": 2.5, "dimensions_of_bonding": 3, "is_polar": false, "nearest_neighbours_Å": {"La–Ga": 3.14, "La–Ge": 3.18}, "neighbours": {"La1": "2 Ge at 3.18 Å, 9 La at 3.18 to 4.01 Å and 1 Ga at 3.39 Å", "La2": "1 Ga at 3.21 Å, 3 Ge (1 at 3.22 and 2 at 3.29 Å) and 8 La at 3.60 to 3.87 Å", "La3": "3 Ge (1 at 3.22 and 2 at 3.33 Å) and 9 La at 3.60 to 3.92 Å", "La4": "2 Ga at 3.14 Å, 9 La (2 at 3.18 and 7 at 3.66 to 4.04 Å) and 1 Ge at 3.27 Å", "Ga": "8 La (4 at 3.14, 2 at 3.21 and 2 at 3.39 Å)", "Ge": "9 La at 3.18 to 3.33 Å"}, "lowest_mixture_of_other_formulas": [{"formula": "La7Ge3", "space_group": "P6_3mc", "share_of_atoms": 0.606, "formation_energy_eV_per_atom": -0.696, "structure_is_from": "Alexandria"}, {"formula": "La3Ga", "space_group": "P2_1/c", "share_of_atoms": 0.364, "formation_energy_eV_per_atom": -0.38, "structure_is_from": "our own calculations"}, {"formula": "La", "share_of_atoms": 0.03}], "energy_above_that_mixture_meV_per_atom": 86}, "notes_on_the_results": {"notes": ["Started from a learned potential's guess instead, DFT relaxes the crystal into another form, which isn't clearly lower.", "DFT often gives a metal weak moments that the real one lacks, so this one's may not be real."]}, "run_times": {"relaxation_and_ground_state": ["The learned potential PET-MAD, first guess at the structure, which DFT may not use (11 atoms): 13 s on 4 vCPUs (AMD EPYC).", "r²SCAN single point, 4 runs (11 atoms): from 17 s (96 k-points, light settings) to 59 s (36 k-points, spin-polarised) on 4 vCPUs (AMD EPYC), summing to 2.3 min.", "r²SCAN single point, 39 runs: from 14 s (11 atoms, 96 k-points, spin-polarised, light settings) to 1.9 min (22 atoms, 60 k-points, spin-polarised, light settings) on 16 vCPUs (AMD EPYC), summing to 26 min.", "r²SCAN relaxation, 6 runs (spin-polarised): from 32 s (11 atoms, 48 k-points, 6 steps) to 4.7 min (22 atoms, 70 k-points, 10 steps) on 16 vCPUs (AMD EPYC), summing to 15 min.", "r²SCAN single point, 2 runs (11 atoms, 96 k-points, spin-polarised, light settings): 1.8 to 1.9 min each on 16 vCPUs (AMD EPYC).", "r²SCAN single point with band energies (11 atoms, 300 k-points, bands at 204 k-points, spin-polarised): 2.4 min on 16 vCPUs (AMD EPYC).", "Together these used 13 vCPU-hours."]}}